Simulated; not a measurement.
{"material": "amorphous SiO₂/largely crystalline HfO₂ with an oxide layer of Rb", "family": "dipole layers between amorphous silica and largely crystalline hafnia", "design": {"dopant": "Rb", "codopant": null, "share": 50}, "added_cations_1e14_per_cm2": {"Rb": 7.26}, "method": "Learned potentials made this structure. NEP89 quenched the two films, and PET-MAD relaxed them, and then, with every mass set to 25 u, melted the middle of the stack at 5000 K, held it at 3200 K for 4.5 ps, cooled it to 1400 K in 9 ps and then to 100 K, and relaxed it. r²SCAN at 500 eV (PAW, Γ point, dipole correction) then relaxed it for up to 12 steps, towards 0.12 eV/Å. Atoms tagged 0 stayed where the potentials put them, and those tagged 2 moved as one body. The undoped stacks' and crystalline oxides' values were calculated beforehand in the DFT code, with the same PAW files. A threshold shift is the vacuum step of a blank, which is the same stack with a layer of HfO₂, less this stack's.", "check_against_measurements": "This method missed its check: for six elements, differences between mean shifts were 0.32 V off, where 0.25 was allowed and predicting no change gives 0.44. That supports a large change's direction, and not its size. The other quantities are unchecked. No measured shift was compared for Rb.", "limits": "There is no silicon channel, gate metal or fixed charge, and the layer was put at the interface by hand. The potentials have no explicit long-range electrostatics. PET-MAD's energies favour large dipoles more than r²SCAN's do, so it probably exaggerates differences between layers. The slab's free faces can set its gap. The melt's height is fixed by an assumed volume for each oxide, which the added thickness mostly repeats.", "note": "This is one small glass. Its step scatters from glass to glass by 0.6 to 1.2 V, depending on the layer, so only the mean of many is a prediction. A state's shares are as the DFT code divides it among the atoms, and another division would give other shares.", "zero_of_the_shifts": "The blank only adds HfO₂ to HfO₂, which should shift nothing, yet its vacuum step lies 0.26 ± 0.05 V from that of the stack with no layer, for an unknown cause. So the zero of these shifts is unsure by about that much, and those from the blank were mostly more negative than the measured ones.", "threshold_shift_of_all_cells_V": {"mean": -2.166, "standard_error": 0.126, "cells": 112, "mean_from_the_stack_with_no_layer": -1.906}, "left_out_of_the_mean_because": "the gap was under 0.2 eV", "r2SCAN": {"vacuum_step_hafnia_less_silica_eV": -0.713, "slab_gap_eV": 0.01, "highest_filled_state_shares": {"O": 0.94, "Si": 0.0, "Hf": 0.03, "Rb": 0.02}, "lowest_empty_state_shares": {"O": 0.95, "Si": 0.0, "Hf": 0.03, "Rb": 0.01}, "threshold_shift_V": -0.035, "largest_force_left_eV_per_angstrom": 0.102, "dopants": {"Rb": {"effective_coordination_number": 4.59, "oxygen_bond_angstrom": 2.834, "share_of_its_oxygens_on_Si": 0.52, "share_of_its_oxygens_on_Hf": 0.48}}, "Si_O_Si_bridges": 45, "oxygens_on_one_Si": 4, "O_O_bonds": 0}, "structure_from_the_learned_potentials": {"cell_angstrom": [10.5, 10.5, 29.0], "elements": "O Si Si O Si Si O O O O O O O O Si Si O Si O O Si O Si O O O O O O O O O Si Si Si Si O Si O O O O O O O O O Si Si Si O O Si O Si Si Si O O Si O Si O O O O O O O O Si O O O O Hf O Hf Hf O O Hf O O Hf O O O O O O O O O Hf O O O O Hf Hf O Hf Hf Hf O O Hf O Hf O O Hf Hf Hf O Hf O Hf Hf O Hf O O O O O O O O O O O O Hf O O Hf O O Hf Hf O O Rb Rb O Rb Rb Rb Rb O Rb O O Rb", "tags": "001111010100100111101010100001111000001110011111100001000101111000001001212112212111211222221112121212211222212222211212111111122121111222211212111111111111", "positions_angstrom": [[3.792, 8.636, 7.473], [7.759, 6.128, 5.74], [8.501, 1.222, 8.496], [3.116, 5.426, 14.092], [10.169, 8.93, 8.519], [0.542, 8.399, 11.389], [2.529, 9.743, 5.544], [3.973, 4.851, 9.59], [0.84, 8.974, 7.347], [9.505, 7.475, 8.545], [9.82, 1.981, 7.876], [0.315, 0.647, 5.856], [0.453, 9.028, 9.928], [5.934, 2.507, 5.45], [5.158, 8.145, 8.214], [3.788, 5.194, 12.695], [8.98, 1.528, 12.268], [3.237, 1.139, 8.87], [3.015, 4.007, 11.827], [5.305, 6.587, 7.832], [10.458, 5.252, 10.795], [7.894, 6.068, 7.351], [5.058, 7.525, 11.301], [7.062, 10.428, 5.404], [9.141, 5.268, 9.805], [6.581, 5.103, 5.292], [7.075, 1.338, 7.602], [5.059, 8.904, 5.166], [7.426, 7.683, 5.331], [5.147, 8.14, 9.802], [3.256, 0.448, 12.88], [7.439, 3.86, 11.61], [8.807, 10.448, 12.704], [0.003, 4.905, 5.879], [1.467, 10.311, 6.629], [2.9, 5.617, 5.673], [6.392, 8.9, 7.472], [5.436, 4.038, 5.757], [2.011, 8.764, 11.934], [4.64, 8.927, 12.048], [8.328, 2.052, 9.927], [0.161, 3.307, 5.726], [8.515, 2.015, 5.553], [3.852, 6.521, 11.725], [9.936, 9.335, 12.277], [10.039, 3.847, 11.582], [2.645, 2.527, 9.659], [8.716, 2.895, 11.306], [6.815, 5.227, 12.447], [7.073, 1.446, 5.983], [10.377, 5.223, 7.478], [4.625, 1.343, 8.181], [3.629, 8.592, 5.837], [0.138, 6.772, 11.476], [6.535, 8.962, 5.833], [9.963, 1.967, 6.256], [4.356, 5.309, 8.097], [1.337, 4.897, 10.044], [9.2, 5.596, 5.158], [2.704, 4.019, 10.226], [3.237, 0.022, 10.183], [3.272, 9.897, 11.718], [9.032, 10.15, 8.57], [1.372, 5.433, 5.205], [4.016, 4.548, 5.086], [2.956, 5.472, 7.298], [5.168, 4.098, 7.372], [2.117, 0.875, 7.702], [7.73, 5.579, 13.656], [3.246, 7.139, 5.265], [9.157, 5.873, 8.331], [5.331, 4.614, 12.817], [4.307, 7.48, 23.914], [4.345, 6.451, 20.124], [0.81, 10.295, 23.869], [6.042, 0.117, 19.707], [4.312, 9.151, 20.284], [0.809, 3.675, 22.379], [4.31, 8.926, 22.392], [7.976, 2.244, 16.343], [6.062, 5.09, 21.898], [2.592, 5.322, 19.725], [7.828, 3.944, 20.217], [7.811, 9.162, 20.296], [4.309, 3.674, 22.381], [4.225, 2.661, 16.36], [2.366, 1.408, 18.192], [6.061, 10.34, 21.908], [0.808, 5.04, 23.854], [7.807, 10.294, 23.869], [7.811, 5.041, 23.854], [2.56, 5.088, 21.898], [4.266, 1.145, 19.904], [0.766, 7.926, 16.345], [2.542, 0.05, 19.751], [7.807, 2.236, 23.91], [0.803, 9.171, 20.186], [7.807, 7.481, 23.913], [2.647, 9.148, 18.267], [6.058, 6.336, 23.484], [7.768, 7.862, 18.737], [4.307, 2.234, 23.912], [0.809, 8.928, 22.394], [0.818, 2.616, 18.821], [7.836, 2.551, 18.206], [2.56, 2.56, 22.097], [9.559, 7.814, 22.103], [7.809, 8.927, 22.393], [9.558, 10.34, 21.913], [6.076, 5.197, 19.755], [6.058, 7.813, 22.101], [2.558, 10.341, 21.91], [9.558, 6.335, 23.484], [9.557, 1.093, 23.493], [2.559, 6.336, 23.484], [9.466, 9.166, 18.26], [9.51, 5.296, 19.694], [0.809, 2.236, 23.909], [9.579, 0.036, 19.781], [6.058, 1.089, 23.491], [9.678, 3.903, 18.244], [0.836, 7.95, 18.275], [6.059, 9.146, 18.264], [0.797, 6.394, 19.692], [7.827, 1.14, 19.838], [6.105, 3.889, 18.239], [9.78, 1.391, 18.256], [9.558, 2.561, 22.099], [4.313, 10.292, 23.866], [2.431, 3.928, 18.291], [4.31, 5.04, 23.855], [6.063, 6.667, 18.19], [0.8, 3.969, 20.327], [0.826, 1.204, 20.255], [4.345, 7.86, 18.716], [9.56, 5.088, 21.897], [6.057, 2.561, 22.098], [7.808, 3.676, 22.38], [2.56, 7.814, 22.102], [4.308, 3.937, 20.183], [4.272, 2.609, 18.267], [2.559, 1.091, 23.492], [9.291, 6.648, 18.088], [0.809, 7.481, 23.913], [2.894, 8.224, 14.719], [5.848, 4.782, 15.73], [2.779, 6.655, 18.104], [2.552, 2.507, 14.301], [8.9, 7.283, 15.241], [5.913, 0.782, 15.5], [1.22, 5.18, 16.15], [7.774, 6.456, 20.142], [10.137, 0.261, 15.993], [6.004, 1.384, 18.13], [6.422, 6.637, 11.579], [5.436, 1.99, 10.849]]}, "structure_after_r2SCAN": {"cell_angstrom": [10.5, 10.5, 29.0], "elements": "O Si Si O Si Si O O O O O O O O Si Si O Si O O Si O Si O O O O O O O O O Si Si Si Si O Si O O O O O O O O O Si Si Si O O Si O Si Si Si O O Si O Si O O O O O O O O Si O O O O Hf O Hf Hf O O Hf O O Hf O O O O O O O O O Hf O O O O Hf Hf O Hf Hf Hf O O Hf O Hf O O Hf Hf Hf O Hf O Hf Hf O Hf O O O O O O O O O O O O Hf O O Hf O O Hf Hf O O Rb Rb O Rb Rb Rb Rb O Rb O O Rb", "tags": "001111010100100111101010100001111000001110011111100001000101111000001001212112212111211222221112121212211222212222211212111111122121111222211212111111111111", "positions_angstrom": [[3.792, 8.636, 7.473], [7.759, 6.128, 5.74], [8.505, 1.219, 8.496], [3.152, 5.444, 14.071], [10.173, 8.926, 8.52], [0.549, 8.41, 11.389], [2.529, 9.743, 5.544], [3.974, 4.838, 9.584], [0.84, 8.974, 7.347], [9.507, 7.474, 8.545], [9.82, 1.981, 7.876], [0.315, 0.647, 5.856], [0.47, 9.023, 9.922], [5.934, 2.507, 5.45], [5.158, 8.145, 8.214], [3.797, 5.195, 12.664], [9.044, 1.522, 12.251], [3.224, 1.129, 8.88], [2.993, 4.019, 11.813], [5.305, 6.587, 7.832], [10.466, 5.257, 10.786], [7.894, 6.068, 7.351], [5.069, 7.516, 11.293], [7.062, 10.428, 5.404], [9.144, 5.276, 9.807], [6.581, 5.103, 5.292], [7.075, 1.338, 7.602], [5.059, 8.904, 5.166], [7.426, 7.683, 5.331], [5.161, 8.145, 9.801], [3.318, 0.476, 12.848], [7.456, 3.845, 11.585], [8.755, 10.428, 12.618], [0.003, 4.905, 5.879], [1.467, 10.311, 6.629], [2.9, 5.617, 5.673], [6.392, 8.9, 7.472], [5.436, 4.038, 5.757], [2.021, 8.79, 11.932], [4.648, 8.916, 12.047], [8.335, 2.046, 9.922], [0.161, 3.307, 5.726], [8.515, 2.015, 5.553], [3.852, 6.518, 11.691], [9.943, 9.33, 12.275], [10.054, 3.858, 11.587], [2.657, 2.516, 9.662], [8.743, 2.882, 11.304], [6.823, 5.202, 12.412], [7.073, 1.446, 5.983], [10.377, 5.223, 7.478], [4.625, 1.343, 8.181], [3.629, 8.592, 5.837], [0.168, 6.772, 11.475], [6.535, 8.962, 5.833], [9.963, 1.967, 6.256], [4.356, 5.309, 8.097], [1.332, 4.89, 10.01], [9.2, 5.596, 5.158], [2.696, 4.021, 10.209], [3.259, 0.01, 10.166], [3.296, 9.892, 11.712], [9.038, 10.147, 8.57], [1.372, 5.433, 5.205], [4.016, 4.548, 5.086], [2.956, 5.472, 7.298], [5.168, 4.098, 7.372], [2.117, 0.875, 7.702], [7.723, 5.53, 13.637], [3.246, 7.139, 5.265], [9.157, 5.873, 8.331], [5.329, 4.59, 12.748], [4.171, 7.488, 23.808], [4.2, 6.469, 20.015], [0.673, 10.302, 23.763], [5.914, 0.082, 19.628], [4.188, 9.18, 20.158], [0.673, 3.682, 22.273], [4.173, 8.934, 22.286], [7.66, 2.257, 16.343], [5.925, 5.097, 21.791], [2.447, 5.335, 19.642], [7.694, 3.94, 20.069], [7.664, 9.178, 20.166], [4.172, 3.681, 22.275], [4.06, 2.665, 16.29], [2.226, 1.412, 18.081], [5.925, 10.347, 21.801], [0.672, 5.048, 23.748], [7.67, 10.301, 23.762], [7.675, 5.049, 23.748], [2.423, 5.096, 21.792], [4.153, 1.171, 19.776], [0.652, 7.999, 16.254], [2.407, 0.051, 19.65], [7.67, 2.244, 23.804], [0.673, 9.19, 20.038], [7.67, 7.488, 23.806], [2.524, 9.163, 18.155], [5.922, 6.344, 23.378], [7.636, 7.86, 18.626], [4.171, 2.242, 23.806], [0.673, 8.936, 22.288], [0.674, 2.621, 18.712], [7.694, 2.6, 18.31], [2.423, 2.567, 21.991], [9.423, 7.821, 21.996], [7.672, 8.935, 22.287], [9.421, 10.348, 21.806], [5.923, 5.237, 19.668], [5.922, 7.821, 21.995], [2.422, 10.348, 21.804], [9.422, 6.342, 23.378], [9.421, 1.1, 23.387], [2.422, 6.343, 23.378], [9.323, 9.181, 18.154], [9.391, 5.314, 19.596], [0.672, 2.244, 23.802], [9.438, 0.035, 19.691], [5.922, 1.096, 23.385], [9.527, 3.914, 18.133], [0.702, 7.959, 18.216], [5.925, 9.166, 18.133], [0.662, 6.42, 19.615], [7.675, 1.161, 19.801], [5.935, 3.901, 18.171], [9.594, 1.416, 18.168], [9.422, 2.569, 21.992], [4.176, 10.3, 23.76], [2.302, 3.935, 18.192], [4.174, 5.047, 23.748], [5.923, 6.678, 18.084], [0.656, 3.985, 20.198], [0.69, 1.211, 20.132], [4.207, 7.864, 18.608], [9.423, 5.096, 21.79], [5.921, 2.568, 21.992], [7.671, 3.683, 22.273], [2.423, 7.822, 21.996], [4.155, 3.95, 20.066], [4.122, 2.651, 18.254], [2.422, 1.098, 23.386], [9.185, 6.665, 17.979], [0.672, 7.488, 23.807], [2.876, 8.222, 14.715], [5.824, 4.728, 15.648], [2.625, 6.668, 18.004], [2.365, 2.505, 14.169], [8.824, 7.319, 15.124], [5.652, 0.64, 15.433], [1.224, 5.229, 16.025], [7.646, 6.459, 20.02], [9.933, 0.21, 15.927], [5.888, 1.412, 18.047], [6.428, 6.627, 11.571], [5.425, 2.036, 10.899]]}, "run_times": ["melt and quench of 2 cells with the learned potential PET-MAD, 64 runs (156 atoms): 2,021 to 5,232 s each on 4 vCPUs (AMD EPYC, Intel Xeon).", "r²SCAN relaxation, 121 runs (156 atoms): 140 to 1,164 s each on 16 vCPUs (AMD EPYC, Intel Xeon).", "HSE06 single point, 4 runs (156 atoms): 389 to 1,005 s each on 16 vCPUs (AMD EPYC, Intel Xeon)."]}